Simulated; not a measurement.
{"compound": "Fe(C9H14P)(C5H5)", "formula": "C14H19FeP", "g_per_mol": 274.1, "ligands_with_charges_guessed_from_their_bond_lengths": {"C9H14P": "CC(C)(C)[PH+]=C1C=CC=C1, bound by 5 C", "C5H5": "c1cc[cH-]c1, bound by 5 C"}, "crystal": "The start is a measured structure (at 130 K, Pandey et al., 2014, doi:10.1021/ic500316w; COD 4340570). As it's used here, it's in P2_12_12_1 and is made of molecules, with 4 C14H19FeP in a primitive cell.", "method": "Plane-wave PAW DFT in VASP 6.6.1, at 520 eV, without spin–orbit coupling. rev-vdW-DF2 relaxed the crystal, with its cell and in its starting symmetry unless a mode at Γ proved clearly unstable, and the free molecule. r²SCAN-D4, r²SCAN+rVV10 and, in all but the dearest crystals, PBE0-D4 are single points on those structures. The compound is taken to stay this crystal and to evaporate whole: melting, other crystal forms, the loss of a ligand and decomposition weren't calculated, so a value doesn't show that it can be sublimed. Each molecule is in a cube that keeps it over 9 Å from its images, with a dipole correction. The crystal's k-mesh is 3×2×1 for its energies, in a primitive cell of 5.8×9.9×22.4 Å, and repeats over at least 10.5 Å for its relaxation. PBE0's exact exchange is cut off at 7 Å in both phases. No larger or smaller molecule was tried in the vapour. Every method shares rev-vdW-DF2's harmonic vibrations. The crystal has no thermal expansion or disorder, which overstates the entropy of sublimation and the pressure. The gas is ideal, with one conformer and any mirror image. Above its melting point the real pressure is the liquid's, which is lower. The vibrations come from finite differences, of 0.007 Å in the gas and 0.007 Å in the crystal, in a cell of 280 atoms at one k-point, with Phonopy and no dipole–dipole correction. Imaginary modes count as real, and none as under 8 cm⁻¹. By our own approximation, each group that can turn has a weak further spring, so that its entropy tends to a free rotor's and doesn't grow without limit.", "known_errors": ["In a check against measurements, rev-vdW-DF2 met our marks for enthalpies and temperatures, but missed our mark for changes between like compounds. They're mostly halides, carbonyls, cyclopentadienyls and β-diketonates, with no amide or alkoxide. Some vibrations, single points and gases' shapes were redone after its first scores.", "On 69 measured crystals the enthalpy's mean error was 13% in rev-vdW-DF2, 13% in r²SCAN-D4, 19% in r²SCAN+rVV10 and 11% in PBE0-D4, with biases of +8%, +3%, +17% and +3%. Part of that is the measurements', as two of one compound differ by 13% on average, in the 39 that have several. In rev-vdW-DF2 the change between 92 like pairs was off by 14 kJ/mol (81% of its mean size), with the right sign in 40 of the 53 changes of 10 kJ/mol or more.", "On 29, the kelvins at which a measured pressure is reached were off by 8%, 12%, 8% and 12%, in that order of methods, and the pressures by a mean 1.0, 1.6, 1.0 and 1.7 powers of ten. For the 16 metal-organics, hypothetical packings included, log10 of the calculated pressure over the measured one averaged +1.2, +1.9, +0.1 and +2.4, and 9 M(acac)3's entropies of sublimation were 12 to 20% too high, which r²SCAN+rVV10's high enthalpies offset.", "Hypothetical packings were off by 24% in 25 enthalpies and 15% in 6 temperatures, in rev-vdW-DF2. The worst temperature, ZrBr4's, was off by -44%.", "A second DFT program, our DFT code, repeated 44 early crystals' static energies on the same structures. It differed by a mean 1.5% in r²SCAN+rVV10, but was always lower in rev-vdW-DF2: by 4 to 7% for compounds with carbon, and by up to 18% for halides.", "In small crystals, 680 eV (six tested) or finer grids (five) moved the static energies by 0.6% at most. Another 3 Å on the least vacuum and the mesh's least repeat (eleven) moved them by up to 0.3%, or 2% in SbI3. A larger cell for the vibrations moved six crystals' entropies by up to 1.6%, and their lowest optical modes by up to 7%, but in 39 whose first cell had forces of over 0.04 eV/Å it moved the entropy by up to 6%, and in 17 of those a low mode by 10 to 58%. ", "For a random 30 early molecules of over 35 atoms, a longer search of the gas's shapes, from another seed, gained at most 0.6 kJ/mol (0.3% of the static energy). "], "spin": {"net_unpaired_electrons": "0", "about": "No other spin of the crystal's own molecule was calculated."}, "sublimation": [{"change": "Fe(C9H14P)(C5H5), crystal → Fe(C9H14P)(C5H5), gas", "static_energy_kJ_per_mol": {"rev-vdW-DF2": 108.1, "r²SCAN-D4": 96.4, "r²SCAN+rVV10": 111.3, "PBE0-D4": 95.5, "range": "15.8 kJ/mol, 15% of their mean size"}, "enthalpy_at_298_K_kJ_per_mol": {"rev-vdW-DF2": 103.1, "r²SCAN-D4": 91.3, "r²SCAN+rVV10": 106.2, "PBE0-D4": 90.5, "range": "15.7 kJ/mol, 16% of their mean size"}, "entropy_at_298_K_and_1_bar_J_per_mol_K": 227, "zero_point_change_kJ_per_mol": -3.2}], "vapour_pressure_over_the_crystal": {"°C": [25, 50, 100, 150], "log10_Pa": {"r²SCAN-D4": [0.8, 2.1, 4.0, 5.5], "r²SCAN+rVV10": [-1.8, -0.3, 2.0, 3.7], "PBE0-D4": [1.0, 2.2, 4.2, 5.6]}, "K_at_which_it_is_133_Pa_(1_Torr)": {"rev-vdW-DF2": 366, "r²SCAN-D4": 324, "r²SCAN+rVV10": 377, "PBE0-D4": 321, "range": "56 K, 16% of their mean size"}}, "parts_of_the_first_static_energy_kJ_per_mol": {"parting_the_rigid_molecules_in_rev-vdW-DF2": 109.6, "their_relaxing_in_the_gas_in_rev-vdW-DF2": -1.5, "the_D4_term_of_r²SCAN-D4": 64.1, "the_D4_term_of_PBE0-D4": 104.2}, "in_rev-vdW-DF2": {"mean_bonds_Å": {"measured": {"Fe–C": 2.044}, "relaxed_crystal": {"Fe–C": 2.037}, "gas": {"Fe–C": 2.034}}, "crystal": {"density_g_per_cm3": 1.421, "short_contacts_between_molecules_Å": {"C···H": 2.65, "H···H": 2.35, "C···C": 3.57, "Fe···C": 4.32}, "lowest_optical_modes_at_Γ_cm-1": "21 25 26 35 41 41 42 48 50 51 51 58", "space_group": "P2_12_12_1", "hall_symbol": "P 2ac 2ab", "cell_Å_and_degrees": [5.805, 9.859, 22.389, 90.0, 90.0, 90.0], "fractional_sites": "Fe 0.2332 0.9725 0.8257; P 0.1083 0.9144 0.9707; C 0.1243 0.8979 0.0927; C 0.4745 0.0042 0.0462; C 0.1034 0.1332 0.0494; C 0.2120 0.9923 0.0432; C 0.3192 0.7888 0.7900; C 0.3024 0.8901 0.7441; C 0.1010 0.7815 0.8198; C 0.0737 0.9453 0.7457; C 0.9491 0.8781 0.7925; C 0.4847 0.1121 0.8415; C 0.2648 0.1773 0.8362; C 0.4715 0.0161 0.8895; C 0.1155 0.1213 0.8806; C 0.2417 0.0206 0.9141; H 0.2753 0.8074 0.9691; H 0.1911 0.7937 0.0872; H 0.1824 0.9358 0.1367; H 0.9345 0.8929 0.0933; H 0.5588 0.9045 0.0417; H 0.5268 0.0494 0.0894; H 0.5413 0.0700 0.0104; H 0.1657 0.2025 0.0142; H 0.9138 0.1295 0.0470; H 0.1498 0.1776 0.0930; H 0.4718 0.7294 0.8008; H 0.4409 0.9212 0.7143; H 0.0599 0.7169 0.8578; H 0.0077 0.0270 0.7177; H 0.7720 0.8988 0.8057; H 0.6337 0.1309 0.8132; H 0.2161 0.2527 0.8029; H 0.6099 0.9499 0.9049; H 0.9350 0.1471 0.8876"}, "gas": {"Fe(C9H14P)(C5H5)": {"search": "The learned potential OrbMol-v2 relaxed 24 shaken starts, with any groups turned, and no other isomer tried. DFT relaxed the shape that it has in the crystal's start, and the potential's lowest. They ended within 0.3 kJ/mol. One ring was then turned halfway to its next atom and it was relaxed again, which gained under 0.3 kJ/mol, if anything.", "ligand_atoms_at_bonding_distance": "Fe has 10 C", "dipole_D": 1.2, "symmetry_within_0.3_Å": {"symmetry_number": 1, "is_chiral": true}, "lowest_modes_cm-1": "32 34 51 64 116 167 197 217 225 244 264 281", "structure_Å": "Fe -0.931 0.831 -0.762; P 0.579 -1.221 1.486; C 2.911 -2.392 0.291; C 3.228 -0.732 2.147; C 2.305 -3.016 2.648; C 2.353 -1.877 1.620; C -2.563 0.101 0.216; C -2.639 -0.197 -1.183; C -2.479 1.524 0.363; C -2.603 1.043 -1.903; C -2.504 2.107 -0.947; C 0.646 0.882 -2.050; C 0.746 1.941 -1.090; C 0.605 -0.359 -1.338; C 0.762 1.355 0.216; C 0.679 -0.080 0.077; H 0.055 -2.334 0.750; H 2.949 -1.595 -0.467; H 3.939 -2.772 0.434; H 2.299 -3.217 -0.109; H 3.271 0.103 1.429; H 4.259 -1.090 2.311; H 2.848 -0.342 3.106; H 3.320 -3.413 2.820; H 1.906 -2.672 3.615; H 1.675 -3.850 2.296; H -2.535 -0.625 1.026; H -2.689 -1.190 -1.623; H -2.385 2.063 1.303; H -2.621 1.155 -2.984; H -2.436 3.168 -1.176; H 0.582 1.003 -3.130; H 0.770 3.006 -1.313; H 0.508 -1.350 -1.778; H 0.800 1.893 1.162"}}}, "run_times": ["r²SCAN single point on a molecule, to choose its spin, in VASP (35 atoms): 68 s on 16 vCPUs (Intel Xeon).", "rev-vdW-DF2 relaxation of a crystal and its cell in VASP (140 atoms): 1,518 s on 16 vCPUs (Intel Xeon).", "rev-vdW-DF2 force constants of a crystal by finite differences in VASP, 10 runs (280 atoms): 4,826 to 9,278 s each on 32 vCPUs (AMD EPYC, Intel Xeon).", "phonons and free energies from the force constants, in Phonopy (140 atoms): 5 s on 4 vCPUs (Intel Xeon).", "single points on a crystal, up to r²SCAN+rVV10, in VASP (140 atoms): 615 s on 16 vCPUs (Intel Xeon).", "single points on a crystal, up to PBE0, in VASP (140 atoms): 4,024 s on 32 vCPUs (AMD EPYC).", "rev-vdW-DF2 single point on a molecule in its crystal's shape, in VASP (35 atoms): 122 s on 16 vCPUs (Intel Xeon).", "a search of a molecule's shapes, with the learned potential OrbMol-v2 (35 atoms): 87 s on 8 vCPUs (Intel Xeon).", "rev-vdW-DF2 relaxation of a molecule in VASP, 3 runs (35 atoms): 828 to 1,295 s each on 16 vCPUs (AMD EPYC, Intel Xeon).", "rev-vdW-DF2 force constants of a molecule by finite differences in VASP, 5 runs (35 atoms): 1,284 to 2,233 s each on 16 vCPUs (AMD EPYC, Intel Xeon).", "single points on a molecule, up to r²SCAN+rVV10, in VASP (35 atoms): 399 s on 16 vCPUs (AMD EPYC).", "single points on a molecule, up to PBE0, in VASP (35 atoms): 164 s on 16 vCPUs (Intel Xeon)."]}